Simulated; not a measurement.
{"formula": "Y5As4S", "space_group": "Immm", "property": "relaxed structure and formation energy", "method": {"name": "r²SCAN", "program": "dft", "known_error": "On compounds other than oxides and halides in our tests, it missed measured formation enthalpies by 0.06 eV per atom and volumes by 1.6% on average. Its competing phases and elements may have used any of our builds. Put on one zero, their energies agreed within 0.13 meV per atom in nine of ten, but about one magnetic run in fifty ended in another state."}, "notes": ["A learned potential took the relaxation's first steps, and DFT finished it. No distortion of lower symmetry was looked for, except any that an order of spins or orbitals brings, so the crystal may be unstable against one.", "The hull is built from a list of measured and predicted phases of these elements, in the same method. Most of those were relaxed by a learned potential and then loosely by DFT, which in a few left the potential's cell as it was.", "In our tests the cohesive energies of 22 transition metals missed by 0.4 eV per atom on average, and a compound carries its elements' errors in proportion.", "The states at the Fermi level are averaged over about 0.1 eV.", "A label such as Y1 counts that element's sites, in the structure's order.", "The formation energy is relative to hcp Y (ferromagnetic in r²SCAN, unlike the real metal; the moments lower that metal by about 40 meV per Y atom), black As (not its usual form) and orthorhombic S₈."], "structure": {"cell": {"a": 4.084, "b": 5.764, "c": 20.393}, "sites": [["Y", "2a", 0, 0, 0], ["Y", "4i", 0, 0, 0.2002], ["Y", "4i", 0, 0, 0.3992], ["As", "4j", 0.5, 0, 0.0986], ["As", "4j", 0.5, 0, 0.3015], ["S", "2d", 0.5, 0, 0.5]], "relaxed_in": "r²SCAN", "before_relaxation": {"source": "a calculated one from the Alexandria database", "space_group": "Immm", "cell": {"a": 4.093, "b": 5.783, "c": 20.439}, "sites": [["Y", "2a", 0, 0, 0], ["Y", "4i", 0, 0, 0.2003], ["Y", "4i", 0, 0, 0.3996], ["As", "4j", 0.5, 0, 0.0988], ["As", "4j", 0.5, 0, 0.3016], ["S", "2d", 0.5, 0, 0.5]]}}, "values": {"formation_energy_eV_per_atom": -1.94, "energy_above_hull_meV_per_atom": 5, "cohesive_energy_eV_per_atom": 5.44, "band_gap_eV": 0.0, "states_at_fermi_level_per_eV_per_atom": 0.18, "unenhanced_sommerfeld_coefficient_mJ_per_K2_per_mol_of_atoms": 0.44, "density_g_per_cm3": 5.37, "volume_Å3_per_atom": 24.0, "magnetic_order": "none", "dimensions_of_bonding": 3, "is_polar": false, "nearest_neighbours_Å": {"Y–As": 2.85, "Y–S": 2.88}, "neighbours": {"Y1": "4 As at 2.87 Å and 2 S at 2.88 Å [YAs₄S₂ octahedron]", "Y2": "6 As (2 at 2.88, 2 at 2.90 and 2 at 2.91 Å) [YAs₆ octahedron]", "Y3": "4 As (2 at 2.85 and 2 at 2.88 Å) and 2 S at 2.90 Å [YAs₄S₂ octahedron]", "As1": "6 Y (2 at 2.87, 2 at 2.88 and 2 at 2.91 Å)", "As2": "6 Y (2 at 2.85, 2 at 2.88 and 2 at 2.90 Å)", "S": "6 Y (2 at 2.88 and 4 at 2.90 Å)"}, "lowest_mixture_of_other_formulas": [{"formula": "Y6As5S", "space_group": "C2/m", "share_of_atoms": 0.6, "formation_energy_eV_per_atom": -1.928, "structure_is_from": "Alexandria"}, {"formula": "Y4As3S", "space_group": "I4/mmm", "share_of_atoms": 0.4, "formation_energy_eV_per_atom": -1.969, "structure_is_from": "Alexandria"}], "energy_above_that_mixture_meV_per_atom": 4}, "notes_on_the_results": {"notes": ["Through their 4 As and 2 S, Y1 and Y3 each share edges with 12 Y, and corners with 6 Y (Y–S/As–Y 178 to 180°). Through its 6 As, Y2 shares edges with 12 Y, and corners with 6 Y (Y–As–Y 179°).", "The crystal lies 5 meV per atom above another structure of this formula, one built by analogy with a form of Y₅P₄S, in space group I4/m. That structure has a formation energy of −1.945 eV per atom and 24.0 Å³ per atom, and is listed with 10 atoms in its primitive cell. On its own mesh of k-points, that structure's gap is zero in r²SCAN.", "The relaxed crystal is itself among the listed phases, one from Alexandria.", "No lower state came from starting with parallel spins."]}, "run_times": {"relaxation_and_ground_state": ["The learned potential PET-MAD, first guess at the structure, which DFT may not use (10 atoms): 13 s on 4 vCPUs (AMD EPYC).", "r²SCAN single point, 5 runs (10 atoms): from 12 s (40 k-points, spin-polarised) to 25 s (392 k-points) on 4 vCPUs, summing to 84 s.", "r²SCAN relaxation (10 atoms, 160 k-points, 4 steps): 14 s on 4 vCPUs (Intel Xeon 6975P-C).", "r²SCAN single point with band energies (10 atoms, 240 k-points, bands at 176 k-points): 37 s on 4 vCPUs (Intel Xeon 6975P-C).", "Together these used 9.9 vCPU-minutes."]}}